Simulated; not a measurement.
{"series": "S on Sb's site in different crystals", "what_changes": "the host, in order of its band gap", "about": "These values are gathered from the members' own records, and the series may have further members that aren't given here. A pair of members is compared in the methods that have both. The methods disagree on it if two put it in opposite orders, each by more than any stated margin, and it's otherwise too close to tell if one is within that margin. Signs are counted likewise. A percentage is null where the mean size is within the margin. Agreement between methods doesn't show that they're right.", "quantities": [{"quantity": "the donor level, at which it stops being positive, in eV below the conduction-band bottom", "methods_and_checks": ["Each member is one guest atom in a supercell at one k-point, corrected for the cell's size, and usually by a larger cell in r²SCAN, which in narrow gaps has four. With VASP its structures were searched for in PBEsol and relaxed in r²SCAN, with rVV10 where that is named. The hybrids HSE06 and DD-RSH-CAM, in our DFT code, start mainly from those and from each other's, and r²SCAN's levels are set against HSE06's band edges, so the three aren't independent. Spin–orbit coupling is left out. Where an element has several sites, members may be on different ones. A value that isn't settled is left out, and the members' own records have further doubts. On 104 measured levels r²SCAN was 14% of the gap off on average, which passed our mark. It missed on 3d metals on a site and in Ge. On 105 measured levels HSE06 was 13% of the gap off on average, which passed our mark. It missed on 3d metals on a site, on interstitials and in Ge. On 98 measured levels DD-RSH-CAM was 16% of the gap off on average, which passed our mark. It missed on 3d metals on a site, on interstitials, in Ge, on single acceptors, on interstitial hydrogen and on 3d metals. The tests of the method as it's run here weren't blind: the calculation, and our rules for which values count, were refined after results on those cases had been seen, though nothing was fitted to them. In earlier blind tests against measurement, all three passed our mark on hydrogen and missed it on single donors, and r²SCAN passed it on 3d metals and missed it on single acceptors. A level in the gap is never negative, so the tally of signs says nothing here."], "members": [{"member": "InSb (F-43m)", "note": "A hydrogen-like model gives it in each method.", "r²SCAN+rVV10": 0.0, "HSE06": 0.0, "DD-RSH-CAM": 0.0}, {"member": "GaSb (F-43m)", "note": "It isn't settled in r²SCAN+rVV10. It has no larger supercell.", "HSE06": 0.07}, {"member": "GaAlSb2 (P-4m2)", "note": "A hydrogen-like model gives it in r²SCAN+rVV10. A spread carrier makes it less sure in HSE06 and DD-RSH-CAM.", "r²SCAN+rVV10": 0.01, "HSE06": 0.04, "DD-RSH-CAM": 0.11}, {"member": "Al2SbAs (P-4m2)", "note": "A hydrogen-like model gives it in each method.", "r²SCAN+rVV10": 0.02, "HSE06": 0.02, "DD-RSH-CAM": 0.02}, {"member": "Al4Sb3As (P-43m)", "note": "It is (+1/−1) in DD-RSH-CAM. A hydrogen-like model gives it in r²SCAN+rVV10 and HSE06.", "r²SCAN+rVV10": 0.02, "HSE06": 0.02, "DD-RSH-CAM": 0.03}, {"member": "Al8SbAs7 (F-43m)", "note": "A hydrogen-like model gives it in each method.", "r²SCAN": 0.03, "HSE06": 0.03, "DD-RSH-CAM": 0.03}, {"member": "AlSb (F-43m)", "note": "It is (+1/−1) in each method. It was also given starting structures that our other runs suggested, which other members may have lacked.", "r²SCAN+rVV10": 0.31, "HSE06": 0.33, "DD-RSH-CAM": 0.36}]}, {"quantity": "the acceptor level, at which it turns negative, in eV above the valence-band top", "methods_and_checks": ["Each member is one guest atom in a supercell at one k-point, corrected for the cell's size, and usually by a larger cell in r²SCAN, which in narrow gaps has four. With VASP its structures were searched for in PBEsol and relaxed in r²SCAN, with rVV10 where that is named. The hybrids HSE06 and DD-RSH-CAM, in our DFT code, start mainly from those and from each other's, and r²SCAN's levels are set against HSE06's band edges, so the three aren't independent. Spin–orbit coupling is left out. Where an element has several sites, members may be on different ones. A value that isn't settled is left out, and the members' own records have further doubts. On 104 measured levels r²SCAN was 14% of the gap off on average, which passed our mark. It missed on 3d metals on a site and in Ge. On 105 measured levels HSE06 was 13% of the gap off on average, which passed our mark. It missed on 3d metals on a site, on interstitials and in Ge. On 98 measured levels DD-RSH-CAM was 16% of the gap off on average, which passed our mark. It missed on 3d metals on a site, on interstitials, in Ge, on single acceptors, on interstitial hydrogen and on 3d metals. The tests of the method as it's run here weren't blind: the calculation, and our rules for which values count, were refined after results on those cases had been seen, though nothing was fitted to them. In earlier blind tests against measurement, all three passed our mark on hydrogen and missed it on single donors, and r²SCAN passed it on 3d metals and missed it on single acceptors. A level in the gap is never negative, so the tally of signs says nothing here."], "members": [{"member": "InSb (F-43m)", "note": "None is counted, though there may be one, in each method."}, {"member": "GaSb (F-43m)", "note": "None was found in HSE06 and DD-RSH-CAM. None is counted, though there may be one, in r²SCAN+rVV10. It has no larger supercell."}, {"member": "GaAlSb2 (P-4m2)", "note": "None was found in each method."}, {"member": "Al2SbAs (P-4m2)", "note": "None was found in each method."}, {"member": "Al4Sb3As (P-43m)", "note": "It is (+1/−1) in DD-RSH-CAM. None was found in r²SCAN+rVV10 and HSE06.", "DD-RSH-CAM": 1.44}, {"member": "Al8SbAs7 (F-43m)", "note": "None was found in each method."}, {"member": "AlSb (F-43m)", "note": "It is (+1/−1) in each method. It was also given starting structures that our other runs suggested, which other members may have lacked.", "r²SCAN+rVV10": 1.44, "HSE06": 1.42, "DD-RSH-CAM": 1.43}]}, {"quantity": "formation energy from the elements at 0 K, with the Fermi level in mid-gap, in eV", "methods_and_checks": ["The guest comes from its element at 0 K, and any atom that it replaces returns to its own, so no compound limits their chemical potentials. The Fermi level is in the middle of HSE06's gap, and each method has its own lowest charge there. The elements have r²SCAN's structures and magnetic orders in each method, but for weak moments and moves worth under 0.05 eV, and any change that r²SCAN found in a larger supercell is added in each. Unless it's noted otherwise, the r²SCAN and rev-vdW-DF2 values are VASP's, shifted by our DFT code's difference from it on single points in r²SCAN. The HSE06 value comes from the same code and supercells as its levels, with no dispersion forces. The rev-vdW-DF2 value comes from single points in VASP on r²SCAN's structures and spins, at each charge within 0.5 eV of the lowest in r²SCAN. HSE06's and rev-vdW-DF2's formation energies haven't been checked against measurements."], "members": [{"member": "InSb (F-43m)", "r²SCAN+rVV10": -0.6, "HSE06": -0.47, "rev-vdW-DF2": -0.76}, {"member": "GaSb (F-43m)", "note": "It has no larger supercell.", "r²SCAN+rVV10": 0.06, "HSE06": 0.09}, {"member": "GaAlSb2 (P-4m2)", "r²SCAN+rVV10": -0.45, "HSE06": -0.34, "rev-vdW-DF2": -0.67}, {"member": "Al2SbAs (P-4m2)", "r²SCAN+rVV10": -1.2, "HSE06": -1.06, "rev-vdW-DF2": -1.38}, {"member": "Al4Sb3As (P-43m)", "r²SCAN+rVV10": -0.85, "HSE06": -0.7, "rev-vdW-DF2": -1.04}, {"member": "Al8SbAs7 (F-43m)", "r²SCAN": -1.73, "HSE06": -1.6, "rev-vdW-DF2": -1.88}, {"member": "AlSb (F-43m)", "note": "It was also given starting structures that our other runs suggested, which other members may have lacked.", "r²SCAN+rVV10": -0.42, "rev-vdW-DF2": -0.61}]}]}